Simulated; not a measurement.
{"formula": "NiSi2", "space_group": "Fm-3m", "property": "phonon-limited electrical resistivity", "method": {"name": "Harmonic phonons and their coupling to the electrons by linear response in r²SCAN, without spin–orbit coupling, and then the Boltzmann equation, whose result our own script scales to the converged plasma energy", "program": "dft", "known_error": "In our tests it gave 0.35 to 1.6 times the measured resistivities of 37 compounds, and typically 0.85 times."}, "notes": ["The mesh of phonons stands for a supercell 15 Å wide. The electrons' smearing of 0.4 eV, with which the phonons were calculated, can hide a weak charge-density wave.", "The wire is a square one, whose walls scatter every electron diffusely.", "In our tests on 20 superconductors, λ in r²SCAN was typically 1.5 times the value inferred from experiment."], "caution": "Some of these results are doubtful; see the notes after them.", "structure": {"cell": {"a": 5.384}, "sites": [["Ni", "4a", 0, 0, 0], ["Si", "8c", 0.25, 0.25, 0.25]], "relaxed_in": "r²SCAN", "starting_structure": "a measured one from the Crystallography Open Database"}, "values": {"resistivity_300K_microohm_cm": 12, "resistivity_rise_300K_percent_per_K": 0.39, "resistivity_77K_microohm_cm": 1.4, "resistivity_of_8nm_wire_along_best_of_three_axes_300K_microohm_cm": 23, "current_weighted_mean_free_path_300K_nm": 14, "drude_lifetime_300K_fs": 15, "electronic_thermal_conductivity_by_wiedemann_franz_300K_W_per_m_K": 63, "plasma_energy_eV": 5.4, "root_mean_square_fermi_speed_1e6_m_per_s": 0.73, "states_of_both_spins_at_fermi_level_per_eV_per_atom": 0.27, "electron_phonon_coupling_lambda": 0.27, "transport_electron_phonon_coupling": 0.31, "phonon_energy_below_which_half_of_the_transport_coupling_lies_meV": 20}, "measured": ["Measured: plasma energy 4.6 eV (Drude fit to optical constants).", "Measured: plasma energy 4.6 eV.", "Measured: resistivity 50 μΩ cm.", "Measured: resistivity 50 μΩ cm (approximate).", "Measured: resistivity 50 μΩ cm (approximate value, silicide formed at 750 C)."], "ground_state": {"method": "r²SCAN", "program": "dft", "energy_above_hull_meV_per_atom": 0, "magnetic_order": "none"}, "notes_on_the_results": {"notes": ["In μΩ cm, the resistivity is 1207 times the transport coupling, λ_tr, over the square of the plasma energy in eV, times 0.91 for how fully 300 K excites the phonons, and times 0.98 for the rest: the current favours the states that scatter least, and the bands change within kT of the Fermi level. The rise with temperature and the value at 77 K are by Ziman's formula, which at 77 K lay 10 to 80% above the full Boltzmann equation in our tests.", "The mean free path isn't scaled to the converged plasma energy, and its convergence with the mesh for the Fermi surface wasn't checked. With an eighth of the points on the mesh for the Fermi surface, the resistivity comes out within 1%, and the wire's differs by 2%. The full mesh's density of states is within 3% of the converged one. The phonons' own mesh wasn't refined."]}, "run_times": {"this_property": ["r²SCAN single point (3 atoms, 6×6×6 k-mesh): 1 s on 4 vCPUs (AMD EPYC).", "r²SCAN relaxation, 2 runs (3 atoms, 4 steps): 3 s (1,024 k-points) and 6 s (5,488 k-points) on 4 vCPUs (AMD EPYC).", "r²SCAN DFPT electron–phonon coupling with its ground state, Boltzmann resistivity and Eliashberg equations (3 atoms, 12×12×12 k-mesh, 4×4×4 q-mesh, 26×26×26 fine k- and q-mesh): 19 min on 16 vCPUs (AMD EPYC).", "Together these used 5.0 vCPU-hours."]}}